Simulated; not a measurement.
{"formula": "Zr5Sb3S", "space_group": "P6_3/mcm", "property": "relaxed structure and formation energy", "method": {"name": "r²SCAN", "program": "dft", "known_error": "On compounds other than oxides and halides in our tests, it missed measured formation enthalpies by 0.06 eV per atom and volumes by 1.6% on average."}, "notes": ["A learned potential took the relaxation's first steps, and DFT finished it. No distortion of lower symmetry was looked for, except any that an order of spins or orbitals brings, so the crystal may be unstable against one.", "The values with spin–orbit coupling rest on a further run, with no atom moved. All the others leave it out.", "The hull is built from a list of measured and predicted phases of these elements, in the same method. Most of those were relaxed by a learned potential and then loosely by DFT, which in a few left the potential's cell as it was.", "In our tests the cohesive energies of 22 transition metals missed by 0.4 eV per atom on average, and a compound carries its elements' errors in proportion.", "The states at the Fermi level are averaged over about 0.1 eV.", "A label such as Zr1 counts that element's sites, in the structure's order.", "Our list of phases has no other structure of this formula, so none was compared."], "values": {"formation_energy_eV_per_atom": -1.063, "energy_above_hull_meV_per_atom": 0, "cohesive_energy_eV_per_atom": 5.4, "band_gap_eV": 0.0, "states_at_fermi_level_per_eV_per_atom": 0.51, "unenhanced_sommerfeld_coefficient_mJ_per_K2_per_mol_of_atoms": 1.19, "density_g_per_cm3": 7.5, "volume_Å3_per_atom": 20.98, "magnetic_order": "none", "formation_energy_with_spin_orbit_eV_per_atom": -1.062, "band_gap_with_spin_orbit_eV": 0.0, "states_at_fermi_level_with_spin_orbit_per_eV_per_atom": 0.5, "dimensions_of_bonding": 3, "is_polar": false, "nearest_neighbours_Å": {"Zr–S": 2.61, "Zr–Sb": 2.95}, "neighbours": {"Zr1": "6 Sb at 3.01 Å and 8 Zr (2 at 3.05 and 6 at 3.57 Å)", "Zr2": "2 S at 2.61 Å (71° apart), 5 Sb (2 at 2.95, 1 at 2.98 and 2 at 3.29 Å) and 10 Zr (4 at 3.57, 2 at 3.67 and 4 at 3.71 Å)", "Sb": "9 Zr at 2.95 to 3.29 Å and 2 Sb at 3.50 Å", "S": "6 Zr at 2.61 Å [SZr₆ octahedron]"}, "lowest_mixture_of_other_formulas": [{"formula": "Zr10Sb7", "space_group": "P-31m", "share_of_atoms": 0.63, "formation_energy_eV_per_atom": -0.831, "structure_is_from": "our own calculations"}, {"formula": "ZrS", "space_group": "P-6m2", "share_of_atoms": 0.222, "formation_energy_eV_per_atom": -1.859, "structure_is_by_analogy": true}, {"formula": "ZrSb", "space_group": "Cmcm", "share_of_atoms": 0.148, "formation_energy_eV_per_atom": -0.814, "structure_is_from": "the Materials Project"}], "energy_above_that_mixture_meV_per_atom": -6}, "structure": {"cell": {"a": 8.463, "c": 6.09}, "sites": [["Zr", "4d", "1/3", "2/3", 0], ["Zr", "6g", 0.2506, 0, 0.25], ["Sb", "6g", 0.6022, 0, 0.25], ["S", "2b", 0, 0, 0]], "relaxed_in": "r²SCAN", "before_relaxation": {"source": "a calculated one from the Materials Project", "space_group": "P6_3/mcm", "cell": {"a": 8.456, "c": 6.101}, "sites": [["Zr", "4d", "1/3", "2/3", 0], ["Zr", "6g", 0.2499, 0, 0.25], ["Sb", "6g", 0.6015, 0, 0.25], ["S", "2b", 0, 0, 0]]}}, "notes_on_the_results": {"notes": ["The formation energy is relative to ω-Zr (lower in r²SCAN than its usual form), rhombohedral Sb and orthorhombic S₈.", "The relaxed crystal is itself among the listed phases, one from the Materials Project, and the Materials Project or the COD lists a sample in its space group.", "No lower state came from starting with parallel or opposed spins."]}, "run_times": {"relaxation_and_ground_state": ["r²SCAN single point, 4 runs (18 atoms): from 21 s (150 k-points, light settings) to 2.4 min (36 k-points, spin-polarised) on 4 vCPUs, summing to 3.7 min.", "r²SCAN single point, 9 runs (spin-polarised, light settings): from 15 s to 4.8 min (both of those: 18 atoms, 150 k-points) on 16 vCPUs, summing to 12 min.", "r²SCAN relaxation (18 atoms, 150 k-points, 6 steps): 38 s on 16 vCPUs (AMD EPYC).", "r²SCAN single point with band energies (18 atoms, 175 k-points, bands at 78 k-points): 44 s on 16 vCPUs (Intel Xeon).", "r²SCAN single point with density of states (18 atoms, 80 k-points, 640-point k-mesh for the density of states): 24 s on 16 vCPUs (AMD EPYC).", "r²SCAN+SOC single point with density of states (18 atoms, 80 k-points, 640-point k-mesh for the density of states): 6.6 min on 16 vCPUs (AMD EPYC).", "Together these used 5.6 vCPU-hours."]}}